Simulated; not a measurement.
{"film": "amorphous In–Ga–Zn oxide (In:Ga:Zn = 2:1:2)", "defect": "one added H", "method": "Plane-wave PAW DFT in VASP 6.6.1, with the potentials In_d, Ga_d_GW, Zn, O and H, at 450 eV, in a periodic amorphous cell of about 72 metal atoms, made self-consistent at the one k-point (¼, ¼, ¼). Each run begins with a rough one in PBEsol, which in a charged cell gives a BRMIX warning, as it starts from neutral atoms. Every run is a single point at a structure that r²SCAN relaxed in our DFT code, in a cell that a learned potential had quenched. A defect's structure is a minimum from a search about one site. It needn't be the lowest there, nor its charge the stable one. The cell has one defect for about 100 O, and a uniform background cancels any charge. Its O are matched to the perfect film's by the least movement, which also names any vacant site, and a distance from the defect is from the nearest of that site and its H. r²SCAN and LAK are meta-GGAs, and HSE06 is a screened hybrid. A shift is a core electron's binding energy, as XPS sees it, less its element's mean in the perfect cell. An initial-state shift has no hole, and is that of the depth of r²SCAN's 1s level, for the metals too. A shift with the hole comes from the cost in total energy of taking an electron from one atom's O 1s, In 3d, Ga 2p or Zn 2p shell and out of the cell, while the valence electrons relax, without spin, and the atoms and the other core electrons are held. That cost less the 1s level's depth is set against its mean over eight O, or two atoms of that metal, drawn at random from the perfect cell, and the difference is added to the initial-state shift. A defect's cell is aligned with the perfect one on the levels of the half of the atoms that lie furthest from the defect. The atoms described are any hydroxyl's O, the nearest metal to any H on metal and, where electrons are trapped, the nearby metal or pair of metals whose spheres gain most s electrons in r²SCAN. Beside an H, those must also match the metals that hold the electrons in our DFT code. If that leaves no O or no metal, the most changed one is added, which is that within 4 Å whose 1s level the defect moves most, up or down. In, Ga and Zn count as bonded to O within 2.65, 2.35 and 2.5 Å, and to H within 2.45, 2.2 and 2.25, and H to O within 1.3.", "film's_making": "The film is modelled by 7 cubic, periodic and stoichiometric cells of 161 atoms, with no surface and no hydrogen of their own. A learned potential cooled each from a melt, at 10 K/ps from 1,900 to 700 K, at no pressure. 1 more of this film's cells was dropped for beginning to crystallise. r²SCAN relaxed the cells to zero pressure, though a cube keeps a shear stress of about 1 GPa, and aged them: it put a vacancy (neutral, and +2) or a proton at each O, or a hydride beside each metal atom, relaxed, undid that and relaxed again, and kept any form that was over 0.04 eV lower with no O–O or metal–metal bond. A wider search can still find lower ones. A sputtered or ALD film isn't made so, and its structure may differ.", "known_errors": "An initial-state shift can have the wrong sign beside a defect: in our first 450 or so defects, r²SCAN's hole added 0.4 to 1.0 eV at a hydroxyl, and took 0.3 to 1.0 eV from a metal with trapped electrons, 0.2 ± 0.1 from a hydride's metal and 0.1 ± 0.2 from an O beside a vacancy. Beside a charged defect that was alone, with no free carriers, the shifts would be roughly 0.2 eV higher for each positive charge and lower for each negative one, which can be 100% of them, and that isn't added. The few drawn atoms leave the zero of the shifts with a hole unsure by about 0.04 eV, or 8% of a shift of 0.5 eV. In five defects' cells, a cutoff of 600 eV or four k-points moved r²SCAN's shifts by at most 0.01 eV, or 2% of their mean size. Between gases, such shifts were within about 5% of those of PySCF with all electrons, though each metal had only two or three gases. No larger cell was tried, and no second code has repeated a film.", "lab_check": "Against hydroxyls' measured O 1s shifts in eight crystalline hydroxides and oxyhydroxides, r²SCAN's were 14% (0.16 eV) off on average, mostly too small, which passes our bar of 25%. LAK's and HSE06's were 12% off. In amorphous InGaZnO₄, ZnGa₂O₄ and ZnAl₂O₄, seven separations of O 1s from a metal's line, less the same in that metal's own oxide, were 92% (0.23 eV) off in r²SCAN, which misses that bar, though the sources themselves scatter by 0.1 to 0.3 eV. The shifts of metal–metal bonds in GaSe and InSe had the right sign and were 33% too small, but are too few for a test. No shift at a vacancy or a hydride was checked.", "series": "XPS shifts: added H atoms in amorphous In–Ga–Zn oxide (In:Ga:Zn = 2:1:2)", "cell": {"name": "cell 6, site 78", "atoms_with_no_defect": "In28 Ga14 Zn28 O91", "side_Å": 12.82, "film's_density_g/cm³": 6.03}, "charge": "+1", "hydrogen_is": "a hydroxyl", "atoms_within_4_Å_of_the_defect_or_described_below,_by_their_numbers_in_this_cell,_xyz_in_Å": "H 161: 0.00 0.00 0.00; O 152: 0.72 0.57 -0.31; Zn 68: 0.07 0.70 -2.27; O 71: -1.35 -1.97 -0.59; O 84: 0.37 -1.42 2.11; O 141: -1.82 0.58 -1.78; In 20: -1.63 -1.53 1.45; In 5: 2.40 -0.89 -0.75; In 10: 0.42 2.59 0.88; Zn 69: 1.64 0.13 2.36; O 93: -2.59 0.30 1.28; O 129: 0.37 1.53 2.62; Zn 59: -2.65 1.59 -0.21; O 122: 1.47 -2.84 -0.71; O 78: 1.82 -0.32 -2.76; O 70: 3.05 -0.48 1.26; O 135: -1.61 3.05 0.48; Zn 56: -2.77 -1.37 -1.72; Ga 28: -0.26 -3.46 -0.78; O 105: 1.16 3.59 -0.74", "atoms": [{"line": "O 1s of atom 152", "is": "a hydroxyl's O", "neighbours_(and_how_many_O_each_metal_has)": "Zn at 2.07 Å (4 O), In at 2.27 Å (6 O), In at 2.37 Å (6 O); H at 0.970 Å", "from_the_defect_Å": 0.97, "in_the_perfect_film": "Zn at 1.99 Å (4 O), In at 2.18 Å (4 O), In at 2.24 Å (5 O), In at 2.31 Å (6 O)", "moved_from_there_Å": 0.21, "initial-state_shift_in_r²SCAN_eV": 0.96, "of_which_the_change_from_the_perfect_film_eV": 0.82, "shift_with_the_hole_eV": {"r²SCAN": 1.62, "LAK": 1.78, "HSE06": 1.64}}, {"line": "Zn 2p of atom 59", "is": "the most changed metal within 4 Å", "neighbours": "O at 1.92, 1.96, 1.98 and 2.04 Å; nearest metal Ga at 3.25 Å", "from_the_defect_Å": 3.1, "in_the_perfect_film": "O at 1.92, 1.94, 2.01 and 2.08 Å; nearest metal In at 3.18 Å", "moved_from_there_Å": 0.21, "initial-state_shift_in_r²SCAN_eV": -0.72, "of_which_the_change_from_the_perfect_film_eV": -0.32, "shift_with_the_hole_eV": {"r²SCAN": -0.7, "LAK": -0.74, "HSE06": -0.72}}], "other_atoms_within_4_Å": {"columns": "the atom (and its neighbours), its distance from the defect in Å, its initial-state shift in r²SCAN, and the change in that from the perfect film, in eV", "rows": ["Zn 68 (4 O) 2.38 0.33 0.02", "O 71 (InGaZn) 2.46 -0.37 -0.17", "O 84 (In2Zn2) 2.57 -0.29 -0.19", "O 141 (GaZn3) 2.61 -0.27 -0.14", "In 20 (5 O, was 4 O) 2.66 -0.16 -0.17", "In 5 (6 O, was 5 O) 2.67 0.42 -0.05", "In 10 (6 O) 2.77 -0.47 -0.07", "Zn 69 (4 O) 2.87 -0.09 -0.13", "O 93 (In2Zn) 2.90 -0.64 -0.30", "O 129 (In2Zn) 3.06 -0.43 -0.14", "O 122 (In2Ga) 3.27 -0.31 -0.14", "O 78 (InZn3) 3.32 0.47 -0.01", "O 70 (In2Zn2) 3.34 -0.02 -0.10", "O 135 (In2Zn) 3.48 -0.77 -0.18", "Zn 56 (5 O) 3.54 -0.10 -0.01", "Ga 28 (4 O) 3.56 -0.58 -0.04", "O 105 (InGa2) 3.85 0.06 -0.06"]}, "initial-state_shifts_in_r²SCAN_of_the_cell's_90_O_other_than_a_hydroxyl's": {"mean_change_from_the_perfect_film_of_the_10_within_4_Å_eV": -0.14, "greatest_eV": {"here": 0.68, "at_the_same_sites_in_the_perfect_film": 0.73}, "number_over_+0.8_eV": {"here": 0, "at_the_same_sites_in_the_perfect_film": 0}}, "rough_addition_to_the_shifts_beside_the_defect_if_it_were_alone,_with_no_background_or_free_carriers,_as_a_point_charge_in_the_film's_calculated_static_permittivity_eV": 0.2, "mean_seconds_for_one_hole_on_16_vCPUs,_with_the_last_two_starting_from_r²SCAN's_orbitals": {"the start in PBEsol": 314, "r²SCAN": 547, "LAK": 751, "HSE06": 3434}, "run_times": ["r²SCAN ground state, with core levels and field gradients, in VASP, 2 runs (161 to 162 atoms): 481 to 680 s each on 16 vCPUs (AMD EPYC, Intel Xeon).", "single points with a core hole in r²SCAN, then LAK, then HSE06, in VASP, 2 runs (162 atoms): 4,913 to 5,183 s each on 16 vCPUs (AMD EPYC).", "LAK ground state, with core levels and field gradients, in VASP (162 atoms): 977 s on 16 vCPUs (Intel Xeon).", "HSE06 ground state, with core levels and field gradients, in VASP (162 atoms): 2,618 s on 16 vCPUs (AMD EPYC)."]}